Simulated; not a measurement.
{"formula": "NbS3", "space_group": "P-1", "property": "point defect", "of": {"defect": "interstitial H"}, "method": {"name": "r²SCAN+rVV10 supercell at one k-point, searched from several starting structures in PBEsol, corrected for its size, and set against HSE06's band edges", "program": "VASP 6.6.1, with our DFT code for the band edges and the permittivity, and pydefect 0.10.1 for the correction", "known_error": "This sort of defect wasn't checked systematically, but donors' levels deeper than 0.1 eV were 0.4 eV from measured ones on average, and anion vacancies' 0.6 eV; formation energies were 0.5 eV off for Schottky and Frenkel pairs, nearly all in halides, and a like calculation of neutral oxygen vacancies was 0.8 eV off."}, "notes": ["Charges from +1 to −1 were calculated, in a supercell of 64 atoms whose images lie 11.4 Å apart. There, at one mean-value k-point, away from Γ, VASP relaxed 14 defect structures with PBEsol, and then, with r²SCAN+rVV10, the best at each charge that the defect held. A relaxation stops, often at its first step in the second functional, once it is predicted to gain under 4 meV more in the first or 8 meV in the second, and that gain is counted. One that runs out of steps may have up to 50 meV left. The size correction (after Kumagai and Oba) uses a static permittivity of 6.5 to 13.2 by axis.", "H₂ is taken as no richer than at 1000 K and 1 bar, and all else is at 0 K. Steam and hydrogen's other gaseous compounds are counted only as solids at 0 K, so in a crystal that hydrogen reduces easily the true formation energy is higher.", "Only its likeliest places were calculated, so a lower one may have been missed. Only the nearest neighbours are listed, so longer bonds may be left out."], "caution": "The crystal's structure or ground state is in some doubt; see the notes after the results.", "values": {"host_band_gap_eV": 1.09, "stable_charges": [1, -1], "further_charges_may_be_stable": true, "transition_levels": [{"charges": "+1/-1", "above_valence_band_eV": 0.54, "below_conduction_band_eV": 0.55}], "formation_energy_with_fermi_level_at_valence_band_top_eV": {"+1": 0.92, "0": 1.55, "-1": 2.01}, "formation_energy_with_fermi_level_in_mid_gap_eV": 1.47, "growth_for_these_energies": {"favours_the_defect": "most", "chemical_potentials_from_elements_at_0_K_eV": {"H": -0.71}, "in_equilibrium_with": ["H₂ gas at 1000 K and 1 bar"]}}, "structure": {"cell": {"a": 4.995, "b": 6.755, "c": 9.184, "alpha": 90.07, "beta": 97.19, "gamma": 90.02}, "sites": [["Nb", "2i", 0.2137, 0.0973, 0.3447], ["Nb", "2i", 0.2166, 0.6492, 0.3537], ["S", "2i", 0.0244, 0.6229, 0.8127], ["S", "2i", 0.0352, 0.133, 0.837], ["S", "2i", 0.26, 0.3661, 0.544], ["S", "2i", 0.2651, 0.8856, 0.5633], ["S", "2i", 0.3661, 0.8678, 0.1564], ["S", "2i", 0.3779, 0.3764, 0.1857]], "relaxed_in": "r²SCAN+rVV10", "starting_structure": "a calculated one from the Materials Project"}, "ground_state": {"method": "r²SCAN+rVV10", "program": "our DFT code", "energy_above_hull_meV_per_atom": 21, "magnetic_order": "none"}, "notes_on_the_results": {"notes": ["Aligned by the mean electrostatic potential, HSE06's valence-band top lies 0.36 eV below r²SCAN+rVV10's, and its conduction-band bottom 0.28 eV above r²SCAN+rVV10's, whose gap is 0.45 eV with the supercell's settings. Unless it is said below, a deep level stays put while those edges move, so its depth changes by that edge's shift.", "The level (+1/−1) takes more than one electron at once, but there the charge 0 lies 0.08 eV higher, so near that a negative U isn't shown.", "At a charge of +1, it has 1 S at 1.36 Å. At a charge of −1, it has 1 S at 1.36 Å.", "At a charge of 0 the defect can capture a hole from the valence-band top, which frees 0.63 eV. Its luminescence isn't settled, since with the atoms held the charge of +1 didn't stay on the defect, so these numbers are only for information. The atoms then rearrange, by 8.6 amu^½ Å in mass-weighted distance, and give 0.31 eV to phonons, so the emission peaks at 0.32 eV. An atom moves by 1.5 Å or more, so that distance is too long if a like site lies nearer. By the forces that set off that motion, the phonons' mean energy is 40 meV, and so the Huang–Rhys factor is 7.7. That makes the band 0.26 eV wide at half its height in the cold, and 0.33 eV at 300 K. The two states' parabolas cross 0.08 eV up, which is the classical barrier to capture without light. Any error in HSE06's gap passes into these energies. This capture is at the level (+1/0), 0.63 eV above the valence-band top and 0.46 eV below the conduction-band bottom. That isn't among the levels above, since the state at a charge of 0 misses being stable by 0.08 eV where it comes nearest. In that state, with one unpaired electron and 85% of the atoms' spin on four Nb, it has 1 S at 1.37 Å.", "In r²SCAN+rVV10 the lowest state at a charge of −1 came from the proton's own structure, and lies 0.19 eV below the best from the other starting structures. From +1 to that state the H stays bonded to S, and one Nb–Nb bond lengthens from 3.48 to 3.75 Å.", "H is bonded at −1 as it is at +1, so it isn't a hydride there, and the two electrons are on the host.", "The remaining notes are on the crystal's structure and ground state.", "The crystal lies 21 meV per atom above another structure of this formula, one from the Materials Project in space group P2_1/m.", "In r²SCAN+rVV10, a gap as narrow as this crystal's is often half the real one, or less."]}, "run_times": {"this_property": ["Our DFT code, r²SCAN single point, 2 runs (16 atoms): 10 s (36 k-points) and 17 s (128 k-points) on 4 vCPUs.", "Our DFT code, r²SCAN single point with band energies, 2 runs (16 atoms, 84 k-points): 8 s (bands at 76 k-points) and 23 s (bands at 230 k-points) on 16 vCPUs.", "Our DFT code, r²SCAN single point with band energies, 3 runs (16 atoms): from 12 s (84 k-points, bands at 30 k-points) to 19 s (84 k-points, bands at 15 k-points) on 4 vCPUs, summing to 49 s.", "Our DFT code, HSE06 single point with band energies (16 atoms, 64 k-points, bands at 5 k-points): 87 s on 32 vCPUs (AMD EPYC).", "Our DFT code, r²SCAN DFPT Γ-point phonons, permittivity and Born charges with their ground state (16 atoms, 128 k-points, further k-points of its own for the field's response): 3.3 min on 16 vCPUs (AMD EPYC).", "pydefect, finite-size charge corrections, 17 runs: 2 to 3 s each on 4 vCPUs, summing to 36 s.", "Its runs, timed or not, include those on the perfect crystal, and any on an element, but not those behind its hull of competing phases."]}}